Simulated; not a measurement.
{"material": "Fm-3m DyH₂(111) on I4/m Ti₅Te₄(110)", "family": "joints between two conductors", "design": {"substrate": "Ti5Te4", "film": "DyH2", "fit": 1}, "method": "One abrupt interface between two stoichiometric slabs in vacuum, at 0 K, with the film strained to the substrate. Indices are on the axes of each space group's standard setting. Each crystal was relaxed beforehand in r²SCAN+rVV10 in VASP. The learned potential PET-MAD ranked its faces and endings, and with D3 chose the arrangement, and but for magnetic metals and some other magnets set the film's thinning and inner displacements and each slab's far face, which DFT holds as they are. r²SCAN+rVV10 in our DFT code (PAW, 480 eV, dipole correction) relaxed up to 6 Å on each side of the interface, and the same atoms of each slab alone, for up to three pairs of endings. The values are those of the pair with the highest work of separation less the cost of its two cuts, which is the potential's less what the bare slabs gain in DFT.", "check_against_measurements": {"summary": "The works were compared with published values for 30 pairs. The 6 pairs of solid elements, whose values rest on estimated surface energies, were 0.27 J/m² off (root mean square), but the 24 of a metal on a carbide, nitride or boride, mostly measured as liquid drops and then raised by 28% (the median by which the solid metals' calculated surface energies exceed their liquids' measured surface tensions), were 1.3 J/m² too high on average, and their differences hardly beat predicting none (1.15 against 1.26 J/m²). The work functions of 41 faces, nearly all of elements, were 0.31 eV off, and 0.11 eV too low on average. Works between other compounds, and the distance, are unchecked. About a fifth of the library was added after this comparison: most of its magnets, ordered alloys and semimetals, every crystal of over 24 atoms, and those with Pr, Nd or a noble gas.", "properties": {"work of separation": {"bar": "missed, with an error in a change of 1.18 J/m², against a bar of 0.45 and 1.44 for predicting no change", "least_change_taken_as_resolved": "1.45 J/m²"}, "contact potential": {"bar": "missed, with an error in a change of 0.41 eV, against a bar of 0.30 and 0.82 for predicting no change", "least_change_taken_as_resolved": "0.45 eV"}}}, "known_limit": "Where our DFT code holds a lanthanide's 4f shell in the core, it uses pslibrary's PAW files with an added f projector. That projector was set by agreement with VASP, so a repeat in VASP isn't wholly independent.", "warnings": ["The 4f electrons of Dy are held in the core, as for a trivalent atom, by pslibrary's PAW files with an added f projector that was set by agreement with VASP.", "Nothing tests how far the two crystals would react in time, or whether this interface could be grown. Other faces, endings or oxygen contents can give very different values."], "caution": "Some of these results are doubtful; see the notes after them.", "substrate": {"formula": "Ti5Te4", "space_group": "I4/m", "lattice_lengths_A": [10.152, 10.152, 3.738], "face": "(110)", "cells_in_the_ending": 1, "outer_planes_before_relaxing": "TiTe, Te at 0.8 Å, Ti at 2.0 Å, Ti at 2.4 Å", "on_the_relaxed_bare_face": "each element's outermost atom lies at a depth of 0.0 Å for Te and 0.5 Å for Ti", "bare_work_function_eV": 3.81}, "film": {"formula": "DyH2", "space_group": "Fm-3m", "lattice_lengths_A": [5.168, 5.168, 5.168], "face": "(111)", "cells_in_the_ending": 1, "outer_planes_before_relaxing": "H, Dy at 0.7 Å, H at 1.5 Å, H at 3.0 Å", "on_the_relaxed_bare_face": "each element's outermost atom lies at a depth of 0.0 Å for H and 1.0 Å for Dy", "note": "The lattice lengths are the unstrained crystal's, and the bare levels the strained film's.", "bare_work_function_eV": 2.97}, "fit": "7 cells of DyH₂(111) on 3 of Ti₅Te₄(110), with [10-1] along [001], in 80.5 Å² and 138 atoms; the film is strained by +2.3% and −2.8% in the plane and +0.2% along its normal", "values": {"work_of_separation_J_per_m2": 1.04, "shortest_distance_across_A": 1.89, "contact_potential_eV": -0.85}, "standard_errors": {}, "definitions": {"work_of_separation_J_per_m2": "The energy to part the interface into two relaxed slabs, with the film still strained.", "shortest_distance_across_A": "The shortest distance between an atom of the substrate and one of the film.", "contact_potential_eV": "The film's work function less the substrate's, on the bare faces that join."}, "search": ["the learned potential PET-MAD, with D3's dispersion, relaxed 32 placings, and has a work of separation of 1.38 J/m² for this one", "Ti₅Te₄ ends, before relaxing and in one cell of its face, in TiTe, Te at 0.8 Å, Ti at 2.0 Å, Ti at 2.4 Å", "DyH₂ ends, before relaxing and in one cell of its face, in H, Dy at 0.7 Å, H at 1.5 Å, H at 3.0 Å", "the potential has no spin, and was given Y in place of Dy"], "other_endings": [], "bonding": "shortest distance across 1.89 Å (H–Ti, the film's atom first); contacts within 1.17 times their covalent radii and 0.7 Å of both atoms' shortest: H–Ti 3.7 per nm² at 1.89–2.02 Å, Dy–Te 13.7 per nm² at 2.93–3.85 Å", "structure": {"cell_A": [[3.738, 0.0, 0.0], [-1.869, 21.536, 0.0], [0.0, 0.0, 38.4]], "symbols": "Te Ti Te Ti Ti Ti Te Ti Te Te Ti Te Ti Ti Ti Te Ti Te Te Ti Te Ti Ti Ti Te Ti Te Te Ti Te Ti Ti Ti Te Ti Te Te Ti Te Ti Ti Ti Te Ti Te Te Ti Te Ti Ti Ti Te Ti Te H Dy H H Dy H H Dy H H Dy H H Dy H H Dy H H Dy H H Dy H H Dy H H Dy H H Dy H H Dy H H Dy H H Dy H H Dy H H Dy H H Dy H H Dy H H Dy H H Dy H H Dy H H Dy H H Dy H H Dy H H Dy H H Dy H H Dy H H Dy H", "substrate_atoms": 54, "positions_from_the_learned_potential_A": [[1.87, 19.95, 6.98], [1.87, 14.74, 7.5], [-0.0, 16.76, 7.76], [0.0, 19.25, 8.95], [-0.0, 14.32, 9.46], [1.87, 16.58, 9.83], [1.87, 19.08, 11.01], [-0.0, 21.08, 11.62], [0.0, 15.95, 11.83], [0.0, 19.95, 14.16], [-0.0, 14.81, 14.36], [1.87, 16.82, 14.77], [1.87, 19.29, 16.07], [1.87, 14.42, 16.48], [0.0, 16.67, 16.75], [0.0, 19.06, 18.1], [1.87, 20.97, 18.57], [1.87, 16.18, 18.67], [1.87, 5.59, 6.98], [1.87, 0.38, 7.5], [-0.0, 2.4, 7.76], [0.0, 4.89, 8.95], [1.87, 21.5, 9.46], [1.87, 2.22, 9.83], [1.87, 4.72, 11.01], [-0.0, 6.72, 11.62], [-0.0, 1.59, 11.83], [0.0, 5.59, 14.16], [-0.0, 0.45, 14.36], [1.87, 2.44, 15.0], [1.87, 4.96, 16.18], [1.87, 0.01, 16.53], [0.0, 2.22, 17.04], [0.0, 4.72, 18.25], [1.87, 6.7, 18.75], [1.87, 1.44, 19.06], [-0.0, 12.77, 6.98], [-0.0, 7.56, 7.5], [1.87, 9.58, 7.76], [1.87, 12.07, 8.95], [1.87, 7.14, 9.46], [0.0, 9.4, 9.83], [-0.0, 11.9, 11.01], [1.87, 13.9, 11.62], [1.87, 8.77, 11.83], [1.87, 12.77, 14.16], [1.87, 7.63, 14.36], [-0.0, 9.61, 15.06], [0.0, 12.16, 16.18], [0.0, 7.18, 16.64], [1.87, 9.53, 17.13], [1.87, 12.11, 18.3], [0.0, 14.19, 18.66], [0.0, 8.77, 19.1], [0.02, 16.74, 31.42], [0.02, 18.81, 30.49], [1.89, 17.82, 29.81], [0.01, 18.83, 28.3], [1.88, 17.83, 27.52], [0.01, 16.84, 26.76], [1.87, 17.86, 25.25], [0.0, 16.86, 24.51], [0.0, 18.93, 23.66], [-0.01, 16.86, 22.2], [-0.01, 19.03, 21.35], [1.86, 17.94, 21.1], [1.89, 13.66, 31.42], [1.89, 15.73, 30.49], [0.02, 14.74, 29.81], [1.88, 15.75, 28.3], [0.01, 14.76, 27.52], [1.88, 13.76, 26.76], [0.0, 14.78, 25.27], [1.87, 13.77, 24.52], [1.87, 15.87, 23.76], [1.86, 13.72, 22.29], [1.86, 15.79, 21.54], [-0.01, 14.64, 20.59], [0.02, 10.59, 31.42], [0.02, 12.66, 30.49], [1.89, 11.66, 29.81], [0.01, 12.67, 28.3], [1.88, 11.68, 27.52], [0.01, 10.69, 26.76], [1.87, 11.68, 25.27], [0.0, 10.69, 24.55], [0.0, 12.75, 23.76], [-0.0, 10.67, 22.28], [-0.0, 12.67, 21.53], [1.86, 11.67, 21.15], [1.89, 7.51, 31.42], [1.89, 9.58, 30.49], [0.02, 8.59, 29.81], [1.88, 9.6, 28.3], [0.01, 8.6, 27.52], [1.88, 7.61, 26.76], [0.0, 8.6, 25.27], [1.87, 7.59, 24.56], [1.87, 9.67, 23.74], [1.87, 7.52, 22.33], [1.87, 9.6, 21.52], [-0.0, 8.68, 22.21], [0.02, 4.43, 31.42], [0.02, 6.5, 30.49], [1.89, 5.51, 29.81], [0.01, 6.52, 28.3], [1.88, 5.53, 27.52], [0.01, 4.53, 26.76], [1.87, 5.52, 25.27], [0.01, 4.55, 24.51], [0.0, 6.63, 23.76], [-0.0, 4.63, 22.23], [0.0, 6.68, 21.51], [1.87, 5.86, 20.55], [1.89, 1.36, 31.42], [1.89, 3.43, 30.49], [0.02, 2.43, 29.81], [1.88, 3.45, 28.3], [0.01, 2.45, 27.52], [1.88, 1.46, 26.76], [0.0, 2.48, 25.27], [1.87, 1.5, 24.54], [1.87, 3.57, 23.68], [1.87, 1.56, 22.29], [1.87, 3.63, 21.43], [0.0, 2.68, 21.12], [1.89, 19.81, 31.42], [0.02, 0.35, 30.49], [0.02, 20.89, 29.81], [0.01, 0.37, 28.3], [0.01, 20.91, 27.52], [1.88, 19.91, 26.76], [0.0, 20.93, 25.26], [1.87, 19.94, 24.49], [0.0, 0.52, 23.77], [1.87, 20.0, 22.33], [0.0, 0.58, 21.56], [1.87, 20.33, 20.34]], "relaxed_positions_A": [[1.87, 19.95, 6.98], [1.87, 14.74, 7.5], [-0.0, 16.76, 7.76], [0.0, 19.25, 8.95], [-0.0, 14.32, 9.46], [1.87, 16.58, 9.83], [1.87, 19.08, 11.01], [0.0, 21.08, 11.62], [0.0, 15.95, 11.83], [0.0, 19.95, 14.16], [0.0, 14.81, 14.36], [1.87, 16.8, 14.81], [1.87, 19.27, 16.08], [1.87, 14.4, 16.5], [0.0, 16.71, 16.78], [0.0, 19.07, 18.1], [1.87, 20.98, 18.57], [1.87, 16.14, 18.68], [1.87, 5.59, 6.98], [1.87, 0.38, 7.5], [-0.0, 2.4, 7.76], [0.0, 4.89, 8.95], [1.87, 21.5, 9.46], [1.87, 2.22, 9.83], [1.87, 4.72, 11.01], [0.0, 6.72, 11.62], [0.0, 1.59, 11.83], [0.0, 5.59, 14.16], [0.0, 0.45, 14.36], [1.87, 2.43, 15.02], [1.87, 4.97, 16.19], [1.87, -0.0, 16.56], [-0.0, 2.23, 17.05], [0.0, 4.71, 18.26], [1.87, 6.71, 18.77], [1.87, 1.46, 19.07], [-0.0, 12.77, 6.98], [-0.0, 7.56, 7.5], [1.87, 9.58, 7.76], [1.87, 12.07, 8.95], [1.87, 7.14, 9.46], [0.0, 9.4, 9.83], [-0.0, 11.9, 11.01], [1.87, 13.9, 11.62], [1.87, 8.77, 11.83], [1.87, 12.77, 14.16], [1.87, 7.63, 14.36], [0.0, 9.59, 15.06], [0.0, 12.13, 16.16], [0.0, 7.18, 16.65], [1.87, 9.54, 17.11], [1.87, 12.11, 18.24], [0.0, 14.14, 18.66], [-0.0, 8.79, 19.11], [0.01, 16.72, 31.38], [0.01, 18.79, 30.44], [1.88, 17.8, 29.76], [0.0, 18.81, 28.25], [1.87, 17.81, 27.47], [-0.0, 16.82, 26.71], [1.87, 17.85, 25.22], [-0.0, 16.84, 24.5], [-0.0, 18.92, 23.65], [-0.0, 16.9, 22.18], [-0.0, 19.07, 21.36], [1.87, 17.96, 21.08], [1.88, 13.64, 31.38], [1.88, 15.71, 30.44], [0.01, 14.72, 29.76], [1.87, 15.73, 28.25], [-0.0, 14.74, 27.47], [1.87, 13.74, 26.71], [-0.0, 14.76, 25.26], [1.87, 13.77, 24.49], [1.87, 15.88, 23.77], [1.87, 13.72, 22.27], [1.87, 15.81, 21.58], [-0.0, 14.67, 20.61], [0.01, 10.57, 31.38], [0.01, 12.64, 30.44], [1.88, 11.64, 29.76], [0.0, 12.66, 28.25], [1.87, 11.66, 27.47], [-0.0, 10.67, 26.71], [1.87, 11.67, 25.24], [-0.0, 10.69, 24.53], [-0.0, 12.75, 23.75], [-0.0, 10.67, 22.24], [-0.0, 12.7, 21.56], [1.87, 11.68, 21.1], [1.88, 7.49, 31.38], [1.88, 9.56, 30.44], [0.01, 8.57, 29.76], [1.87, 9.58, 28.25], [-0.0, 8.58, 27.47], [1.87, 7.59, 26.71], [0.0, 8.58, 25.23], [1.87, 7.56, 24.54], [1.87, 9.66, 23.73], [1.87, 7.51, 22.29], [1.87, 9.62, 21.54], [-0.0, 8.67, 22.28], [0.01, 4.41, 31.38], [0.01, 6.48, 30.44], [1.88, 5.49, 29.76], [0.0, 6.5, 28.25], [1.87, 5.51, 27.47], [-0.0, 4.51, 26.71], [1.87, 5.49, 25.24], [0.0, 4.54, 24.47], [0.0, 6.62, 23.72], [0.0, 4.64, 22.21], [0.0, 6.69, 21.5], [1.87, 5.87, 20.57], [1.88, 1.34, 31.38], [1.88, 3.41, 30.44], [0.01, 2.42, 29.76], [1.87, 3.43, 28.25], [-0.0, 2.43, 27.47], [1.87, 1.44, 26.71], [0.0, 2.46, 25.24], [1.87, 1.47, 24.49], [1.87, 3.56, 23.66], [1.87, 1.57, 22.27], [1.87, 3.63, 21.45], [0.0, 2.7, 21.04], [1.88, 19.8, 31.38], [0.01, 0.33, 30.44], [0.01, 20.87, 29.76], [0.0, 0.35, 28.25], [-0.0, 20.89, 27.47], [1.87, 19.9, 26.71], [-0.0, 20.92, 25.24], [1.87, 19.93, 24.46], [0.0, 0.5, 23.76], [1.87, 20.01, 22.32], [-0.0, 0.62, 21.55], [1.87, 20.32, 20.35]], "largest_force_eV_per_A": 0.03}, "notes_on_the_results": {"warnings": ["The joined cell has rearranged, moving an atom of H in DyH₂ by 2.0 Å, and another search could end elsewhere."]}, "run_times": ["structure search with the learned potential PET-MAD and D3 (138 atoms): 192 s on 16 vCPUs (AMD EPYC).", "r²SCAN+rVV10 relaxation of a slab in our DFT code, 3 runs (54 to 138 atoms): 78 to 364 s each on 16 vCPUs (Intel Xeon).", "r²SCAN+rVV10 single point of a slab in our DFT code, 3 runs (54 to 138 atoms): 105 to 656 s each on 16 vCPUs (Intel Xeon)."]}